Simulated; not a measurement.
{"formula": "AgTiF6", "space_group": "P-1", "property": "magnetic ground state among collinear orders", "method": {"name": "r²SCAN", "program": "dft", "known_error": "On insulators without a U in our tests, it told rightly whether a magnet has a net moment or is an antiferromagnet in 124 of 135, missed measured ordered moments by 0.4 μB on average, and gave an order to 9 of 22 that really have none."}, "notes": ["The moments are spins alone, and a site's is that within a sphere whose radius is about 0.4 of its atom's shortest bond.", "A label such as F1 counts that element's sites, in the structure's order."], "caution": "Some of these results are doubtful; see the notes after them.", "structure": {"cell": {"a": 5.07, "b": 5.2, "c": 5.787, "alpha": 93.57, "beta": 116.88, "gamma": 119.11}, "sites": [["Ag", "1a", 0, 0, 0], ["Ti", "1g", 0, 0.5, 0.5], ["F", "2i", 0.1262, 0.3985, 0.2629], ["F", "2i", 0.1511, 0.2945, 0.7119], ["F", "2i", 0.4734, 0.8809, 0.7289]], "relaxed_in": "r²SCAN", "starting_structure": "a measured one from the Crystallography Open Database"}, "values": {"magnetic_order": "antiferromagnetic", "kind_of_order_is_decided_in_this_method": true, "net_moment_μB_per_formula_unit": 0.0, "site_moments_μB": {"Ag": [0.61, -0.61], "F1": [0.07, -0.07], "F3": [0.08, -0.08]}, "list_of_orders": [{"order": "the ground state's order (spins opposed in all of the Ag–Ag pairs at 5.07 Å, half at 5.20 Å, none at 5.50 Å and all at 5.72 Å)", "energy_meV_per_magnetic_atom": -5.4}, {"order": "spins opposed in all of the Ag–Ag pairs at 5.07 Å, half at 5.20 Å, none at 5.50 Å and none at 5.72 Å", "energy_meV_per_magnetic_atom": -5.3}, {"order": "spins opposed in none of the Ag–Ag pairs at 5.07 Å, none at 5.20 Å, all at 5.50 Å and all at 5.72 Å", "energy_meV_per_magnetic_atom": -3.9}, {"order": "spins opposed in none of the Ag–Ag pairs at 5.07 Å, all at 5.20 Å, all at 5.50 Å and none at 5.72 Å", "energy_meV_per_magnetic_atom": -3.6}, {"order": "parallel spins", "energy_meV_per_magnetic_atom": 0}]}, "ground_state": {"method": "r²SCAN", "program": "dft", "energy_above_hull_meV_per_atom": 0}, "notes_on_the_results": {"notes": ["By their coarse meshes of k-points, the list's energies can be several meV off.", "Spins are opposed in all of the Ag–Ag pairs at 5.07 Å and in half at 5.20 Å. The spins form alternating (1 −1 0) layers, 4.3 Å apart.", "This is the lowest state found from nine collinear starts. The list's distances and energies, per Ag, are from rougher runs with fewer k-points, on the structure relaxed from parallel spins. With the full k-points, and relaxed only where that promised a gain, this state lies 5.4 meV per Ag below parallel spins. The list leaves out further states, from −1.5 up.", "Without a U, the gap in r²SCAN of a compound with moments on an open d shell can be several times too narrow."]}}